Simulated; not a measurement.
{"formula": "CH4CsN3", "space_group": "Pnma", "property": "orbital make-up of the electronic states", "method": {"name": "r²SCAN+rVV10, with Löwdin's projections of the states", "program": "our DFT code", "known_error": "In our tests on 61 crystals, our DFT code and VASP agreed within 0.05 eV on a centre and 1 point on a share nine times in ten, but another choice of orbitals often changes a share by 10 to 60% of itself, and typically moves a centre by 0.1 eV, or by 0.3 for an early metal's d and 0.7 for a metal's p."}, "notes": ["Our DFT code projects the states on free atoms' orbitals, made orthogonal by Löwdin's method, and our own script averages over energy, so counts and shares are approximate.", "A shell's centre is the mean energy of the middle 80% of its filled states, over all its element's atoms, and its marks are the means around their 10% and 90% points. Its count includes its share of the bonds, so a formally empty shell has one too.", "Energies are from the valence-band top, and states are counted down to −12 eV, or −17 for Cs 5p. A shell may have gaps between its marks, so its centre is a mean and needn't be a level. Weight in a distant band can pull a mark far out, and the centre too.", "The shares of the highest filled and the lowest empty state are means over any states that are degenerate with them. Those within 0.3 eV can differ, since a flatter band nearby can outweigh that state.", "The empty d shell of Cs isn't projected on, so the other atoms' shares take in part of that weight.", "These states are calculated without spin–orbit coupling, which would split Cs 5p.", "The remaining notes are on the crystal's structure and ground state.", "The gap in r²SCAN+rVV10 is typically 20 to 30% too narrow, by our tests."], "caution": "Some of these results are doubtful; see the notes after them.", "values": {"filled_shells": {"Cs 5p": {"electrons_per_atom": 6.0, "centre_eV": -7.75, "lower_mark_eV": -8.3, "upper_mark_eV": -6.7}, "C 2p": {"electrons_per_atom": 1.8, "centre_eV": -5.72, "lower_mark_eV": -8.8, "upper_mark_eV": -4.3}, "N 2p": {"electrons_per_atom": 4.2, "centre_eV": -3.73, "lower_mark_eV": -9.2, "upper_mark_eV": -0.5}, "H 1s": {"electrons_per_atom": 0.5, "centre_eV": -7.46, "lower_mark_eV": -10.2, "upper_mark_eV": -4.5}}, "shares_within_0.3_eV_of_the_valence_band_top_percent": {"N 2p": 96, "the rest": 4}, "shares_within_0.3_eV_of_the_conduction_band_bottom_percent": {"C 2p": 25, "N 2p": 17, "H 1s": 2, "the rest": 57}, "shares_of_the_highest_filled_state_percent": {"N 2p": 98, "the rest": 2}, "shares_of_the_lowest_empty_state_percent": {"H 1s": 8, "N 2p": 3, "the rest": 89}}, "structure": {"cell": {"a": 7.042, "b": 7.17, "c": 7.748}, "sites": [["Cs", "4c", 0.0167, 0.25, 0.0787], ["C", "4c", 0.1225, 0.25, 0.6307], ["N", "4c", -0.0128, 0.25, 0.5026], ["N", "8d", 0.1805, 0.0813, 0.6834], ["H", "8d", 0.0598, 0.6277, 0.5501], ["H", "8d", 0.2162, 0.5997, 0.2742]], "relaxed_in": "r²SCAN+rVV10", "starting_structure": "a calculated one from the Materials Project"}, "ground_state": {"method": "r²SCAN+rVV10", "program": "our DFT code", "energy_above_hull_meV_per_atom": 0, "magnetic_order": "none"}, "notes_on_the_results": {"notes": ["What a shell has below the lowest energy that is counted, as in the 2s bands of N, O and F, is left out, so its count can be short. That limit may run through a band here, so the marks and centres of H 1s may depend on it.", "The highest energy at which Cs 5p holds most of the states is −6.97 eV, and the next band begins 0.60 eV above that.", "The rest of the states lies in shells that aren't named, such as most elements' outer s, or in no orbital, as between the atoms. At the conduction-band bottom it is so large that the named shells are a poor description. Most metals' empty p shells aren't projected on, so their neighbours' counts and shares take in part of that weight."]}, "run_times": {"this_property": ["Our DFT code, r²SCAN+rVV10 single point with density of states (36 atoms, 4×4×4 k-mesh, 448-point k-mesh for the density of states): 44 s on 16 vCPUs (AMD EPYC)."]}}